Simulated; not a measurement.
{"series": "Permittivity and gap: perovskite ATiO₃ with 1 Ba for A and 1 Zr for Ti in 8 formula units, with its cations in a quasi-random order, stress-free", "what_changes": "A", "about": "These values are gathered from the members' own records, and the series may have further members that aren't given here. A pair of members is compared in the methods that have both. The methods disagree on it if two put it in opposite orders, each by more than any stated margin, and it's otherwise too close to tell if one is within that margin. Signs are counted likewise. A percentage is null where the mean size is within the margin. Agreement between methods doesn't show that they're right.", "quantities": [{"quantity": "1000 over the mean static permittivity", "methods_and_checks": [{"for": ["Ca"], "about": "DFT in VASP at 0 K, in small ordered cells, from structures that the learned potential PET-MAD proposed. Each functional has its own relaxations. A ferroelectric cell's permittivity is that of one frozen domain. So a dopant or strain that makes it more polar can lower it here, and yet raise it at room temperature, by bringing the Curie point nearer. No such permittivity has a check against measurements. Of the checks against measurements that bear on such cells, r²SCAN+rVV10 passed 2 and missed 3, as the members' records say. It missed the check of changes with doping and alloying. A doped cell is one arrangement in one shape of cell, either of which can decide the sign of a change. Undoped CaTiO₃'s permittivity in r²SCAN+rVV10 is about 290 to 590 along its axes, against a measured 170 at room temperature (quoted by Železný and others)."}, {"for": ["Sr"], "about": "DFT in VASP at 0 K, in small ordered cells, from structures that the learned potential PET-MAD proposed. Each functional has its own relaxations. A ferroelectric cell's permittivity is that of one frozen domain. So a dopant or strain that makes it more polar can lower it here, and yet raise it at room temperature, by bringing the Curie point nearer. No such permittivity has a check against measurements. Of the checks against measurements that bear on such cells, r²SCAN+rVV10 passed 2 and missed 3, as the members' records say. It missed the check of changes with doping and alloying. A doped cell is one arrangement in one shape of cell, either of which can decide the sign of a change. Undoped SrTiO₃ is slightly ferroelectric here in r²SCAN+rVV10 and PBEsol, but not in the LDA, so a change that undoes this can raise its permittivity. The real crystal isn't polar even when cold, because of its ions' quantum motion, which is left out here."}], "members": [{"member": "Ca", "note": "Its own record lists a doubt."}, {"member": "Sr", "note": "By formal charges, its ions' shifts give a polarisation in µC/cm² of 16.7 in r²SCAN+rVV10, 18.7 in PBEsol and 14.9 in the LDA. Its own record lists a doubt.", "r²SCAN+rVV10": 11.1, "PBEsol": 12.0, "LDA": 9.6}]}, {"quantity": "the permittivity between fields of ±1 MV/cm along the most polarisable axis", "methods_and_checks": ["DFT in VASP at 0 K, in small ordered cells, from structures that the learned potential PET-MAD proposed. Each functional has its own relaxations. Of the checks against measurements that bear on such cells, r²SCAN+rVV10 passed none and missed 1, as the members' records say. A doped cell is one arrangement in one shape of cell, either of which can decide the sign of a change."], "members": [{"member": "Ca", "note": "Its own record lists a doubt."}, {"member": "Sr", "note": "The field switches it in every functional. Its own record lists a doubt.", "r²SCAN+rVV10": 229.0, "PBEsol": 240.0, "LDA": 210.0}]}, {"quantity": "the gap, in eV", "methods_and_checks": ["DFT in VASP at 0 K, in small ordered cells, from structures that the learned potential PET-MAD proposed. Each functional has its own relaxations, but for the hybrids and any G₀W₀, which are on the r²SCAN+rVV10 structures. Of the checks against measurements that bear on such cells, HSE06 passed 1 and missed none, as the members' records say. A doped cell is one arrangement in one shape of cell, either of which can decide the sign of a change."], "members": [{"member": "Ca", "note": "Its own record lists a doubt.", "r²SCAN+rVV10": 2.9, "PBEsol": 2.58, "LDA": 2.5, "HSE06": 4.06, "dielectric-dependent hybrid": 4.13}, {"member": "Sr", "note": "Its own record lists a doubt.", "r²SCAN+rVV10": 2.65, "PBEsol": 2.3, "LDA": 2.18, "HSE06": 3.78, "dielectric-dependent hybrid": 3.81}], "agreement": {"margin": 0.02, "all methods": {"on_each_member's_sign": {"agree": 2, "disagree": 0}, "on_each_pair's_order": {"agree": 1, "disagree": 0}}, "PBEsol against r²SCAN+rVV10": {"on_each_member's_sign": {"agree": 2, "disagree": 0}, "on_each_pair's_order": {"agree": 1, "disagree": 0}, "mean_difference": -0.335, "mean_absolute_difference_as_percent_of_the_mean_size": 12.1, "mean_absolute_difference_in_changes_between_members_as_percent_of_their_mean_size": 12.0}, "LDA against r²SCAN+rVV10": {"on_each_member's_sign": {"agree": 2, "disagree": 0}, "on_each_pair's_order": {"agree": 1, "disagree": 0}, "mean_difference": -0.435, "mean_absolute_difference_as_percent_of_the_mean_size": 15.7, "mean_absolute_difference_in_changes_between_members_as_percent_of_their_mean_size": 28.0}, "HSE06 against r²SCAN+rVV10": {"on_each_member's_sign": {"agree": 2, "disagree": 0}, "on_each_pair's_order": {"agree": 1, "disagree": 0}, "mean_difference": 1.14, "mean_absolute_difference_as_percent_of_the_mean_size": 41.3, "mean_absolute_difference_in_changes_between_members_as_percent_of_their_mean_size": 12.0}, "dielectric-dependent hybrid against r²SCAN+rVV10": {"on_each_member's_sign": {"agree": 2, "disagree": 0}, "on_each_pair's_order": {"agree": 1, "disagree": 0}, "mean_difference": 1.2, "mean_absolute_difference_as_percent_of_the_mean_size": 43.1, "mean_absolute_difference_in_changes_between_members_as_percent_of_their_mean_size": 28.0}}}]}